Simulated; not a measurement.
{"material": "amorphous B₀.₉Ti₀.₁O₁.₅₅ on InGaAs₂", "family": "amorphous insulators on silicon, germanium and other cubic channels", "design": {"channel": "InGaAs2", "host": "B", "guest": "Ti", "share": 0.1, "nitrogen": 0}, "what": "one periodic stack of amorphous B₀.₉Ti₀.₁O₁.₅₅ and InGaAs₂(001), with two interfaces", "formula": "Ga24In24Ti7As40B62O119", "method": "A stack is periodic, with two abrupt interfaces on InGaAs₂(001), and has no native oxide, interlayer, hydrogen or fixed charge. Both of the channel's faces end in Ga and In. The insulator has just enough extra anions to take the electrons of the faces' cut bonds. The channel is an unstrained, ordered cell of eight atoms, and not a random alloy. The insulator was melted and quenched between the faces by the learned potential PET-MAD, with every mass set to 25 u, under restraints that keep the channel whole, its back bonds free of anions, the anions apart and the film unpolarised. Then r²SCAN relaxed it for up to about eight steps at one k-point, with the channel's inner planes held, and lined up the two sides by the potentials at their atoms. The insulator's edges are medians over 6 cells of the glass alone, which PET-MAD quenched and r²SCAN relaxed. They are from PBE0 with 1/ε∞ of exact exchange, in one snapshot of PET-MAD's zero-point and 300 K vibrations. The channel's edges are HSE06's at r²SCAN's lattice, with the valence edge raised as spin–orbit coupling raises r²SCAN's. The code is our DFT code, but for the channel's lattice and spin–orbit shift and the glass's ε∞, which are VASP's.", "check_against_measurements": {"summary": "This method failed its check, against internal photoemission from one group on 12 channels and photoemission from seven groups on silicon. Between channels, a change in the insulator's conduction edge over the channel's valence edge was 0.68 eV off (root mean square), where 0.5 was allowed and predicting no change gives 0.70. A change of insulator was 0.69 eV off for electrons, against 0.64, and 0.87 for holes, against 0.92. Without silica, both were about twice as far off as predicting no change. Against internal photoemission, the conduction edges of insulators other than silica lay 0.5 eV too low on silicon, on average, and 0.5 eV too high on germanium. Barriers for holes were 0.7 eV too high on average, and Al₂O₃'s and HfO₂'s on silicon 0.9 to 2.3 eV too high. Nine of the alloy channels weren't compared, SiGe among them. The channel's gap, which the barrier for electrons subtracts, is unchecked, as are the density, the permittivity and the bonds.", "properties": {}}, "caveats": ["The potential feels no long-range field, and it sets where the ions near the interface end up, and so the interface's dipole. Melting eight pairs again in r²SCAN moved their mean barriers by up to 0.7 eV, and the standard errors leave that out.", "A stack has a gap if r²SCAN gives it over 0.3 eV at its one k-point. The others are averaged in, and the mean is unsound if they are the majority.", "By our own rule, a cell is partly crystallised if its cations' strongest Bragg peak is over half a perfect crystal's. Glassy ones have 0.15 to 0.4 of it, and some lie between.", "The hybrid's gaps of these glasses can miss those of real films by about 2 eV either way. Silica's is 9.9 eV against a measured 8.9 (Afanas'ev and Stesmans, 2000)."], "this_stack": {"electron_barrier_ev": 4.533, "hole_barrier_ev": 3.619, "r2scan_gap_at_one_k_point_ev": 1.4}, "mean_of_all_stacks": {"electron_barrier_ev": 3.968, "hole_barrier_ev": 4.183, "percent_with_a_gap": 100.0}, "partly_crystallised": false, "strongest_bragg_peak_of_the_cations": 0.169, "mean_atom_of_the_channel_faces": {"bonds_to_insulator_anions": 2.188, "bonds_to_insulator_cations": 0.062, "bonds_along_the_face": 0.0, "share_with_under_four_bonds": 0.062}, "largest_force_left_ev_angstrom": 1.068, "quench_ps": 13.8, "structure_from_learned_potential": {"lattice_angstrom": [[11.782, 0.0, 0.0], [0.0, 11.782, 0.0], [0.0, 0.0, 36.256]], "sites_fractional": [["Ga", 0.9974, 0.0012, 0.3932], ["In", 0.2404, 0.209, 0.4037], ["Ga", 0.9603, 0.4421, 0.4069], ["In", 0.2404, 0.7475, 0.4], ["Ga", 0.5827, 0.0047, 0.4321], ["In", 0.7433, 0.2468, 0.4073], ["Ga", 0.4828, 0.483, 0.4061], ["In", 0.7874, 0.7698, 0.401], ["As", 0.112, 0.3588, 0.3678], ["As", 0.3993, 0.1102, 0.3664], ["As", 0.1182, 0.8768, 0.3584], ["As", 0.3863, 0.6239, 0.3657], ["As", 0.6098, 0.3717, 0.3659], ["As", 0.8763, 0.1315, 0.3616], ["As", 0.6176, 0.8817, 0.3721], ["As", 0.8933, 0.6106, 0.3672], ["Ga", 0.9994, 0.2491, 0.3234], ["In", 0.2592, 0.01, 0.3232], ["Ga", 0.9991, 0.7443, 0.3237], ["In", 0.2459, 0.4952, 0.3265], ["Ga", 0.4921, 0.2474, 0.3259], ["In", 0.7442, 0.9965, 0.3248], ["Ga", 0.5024, 0.7524, 0.3266], ["In", 0.7452, 0.4981, 0.3261], ["As", 0.1151, 0.125, 0.2843], ["As", 0.385, 0.375, 0.2843], ["As", 0.1151, 0.625, 0.2843], ["As", 0.385, 0.875, 0.2843], ["As", 0.6151, 0.125, 0.2843], ["As", 0.885, 0.375, 0.2843], ["As", 0.6151, 0.625, 0.2843], ["As", 0.885, 0.875, 0.2843], ["Ga", 0.0, 0.0, 0.2437], ["In", 0.25, 0.25, 0.2437], ["Ga", 0.0, 0.5, 0.2437], ["In", 0.25, 0.75, 0.2437], ["Ga", 0.5, 0.0, 0.2437], ["In", 0.75, 0.25, 0.2437], ["Ga", 0.5, 0.5, 0.2437], ["In", 0.75, 0.75, 0.2437], ["As", 0.1151, 0.375, 0.2031], ["As", 0.385, 0.125, 0.2031], ["As", 0.1151, 0.875, 0.2031], ["As", 0.385, 0.625, 0.2031], ["As", 0.6151, 0.375, 0.2031], ["As", 0.885, 0.125, 0.2031], ["As", 0.6151, 0.875, 0.2031], ["As", 0.885, 0.625, 0.2031], ["Ga", 0.0, 0.25, 0.1625], ["In", 0.25, 0.0, 0.1625], ["Ga", 0.0, 0.75, 0.1625], ["In", 0.25, 0.5, 0.1625], ["Ga", 0.5, 0.25, 0.1625], ["In", 0.75, 0.0, 0.1625], ["Ga", 0.5, 0.75, 0.1625], ["In", 0.75, 0.5, 0.1625], ["As", 0.1151, 0.125, 0.1219], ["As", 0.385, 0.375, 0.1219], ["As", 0.1151, 0.625, 0.1219], ["As", 0.385, 0.875, 0.1219], ["As", 0.6151, 0.125, 0.1219], ["As", 0.885, 0.375, 0.1219], ["As", 0.6151, 0.625, 0.1219], ["As", 0.885, 0.875, 0.1219], ["Ga", 0.0047, 0.9965, 0.0834], ["In", 0.2541, 0.242, 0.0816], ["Ga", 0.0029, 0.4968, 0.0831], ["In", 0.2609, 0.74, 0.0819], ["Ga", 0.4982, 0.004, 0.0824], ["In", 0.7499, 0.2501, 0.0797], ["Ga", 0.5017, 0.5023, 0.0816], ["In", 0.7541, 0.7442, 0.0825], ["As", 0.1164, 0.3704, 0.0431], ["As", 0.3869, 0.1228, 0.0383], ["As", 0.1208, 0.8697, 0.0458], ["As", 0.4032, 0.631, 0.0382], ["As", 0.6087, 0.3777, 0.0407], ["As", 0.9006, 0.1237, 0.0411], ["As", 0.6138, 0.8707, 0.0456], ["As", 0.877, 0.6072, 0.0429], ["Ga", 0.973, 0.2847, 0.0025], ["In", 0.2656, 0.9724, 0.0035], ["Ga", 0.0186, 0.7184, 0.0148], ["In", 0.2659, 0.4892, 0.0081], ["Ga", 0.4827, 0.272, 0.9999], ["In", 0.7411, 0.0109, 0.0125], ["Ga", 0.5304, 0.7572, 0.9962], ["In", 0.7448, 0.4892, 0.997], ["O", 0.7075, 0.3615, 0.625], ["O", 0.8687, 0.6017, 0.5374], ["O", 0.4338, 0.2486, 0.5336], ["Ti", 0.3434, 0.1663, 0.5653], ["O", 0.2499, 0.1746, 0.7099], ["O", 0.1001, 0.7628, 0.8212], ["O", 0.5599, 0.3791, 0.6689], ["B", 0.1382, 0.6844, 0.965], ["B", 0.9982, 0.3132, 0.6116], ["O", 0.2697, 0.485, 0.7388], ["B", 0.7174, 0.8542, 0.4717], ["O", 0.8852, 0.3042, 0.6061], ["O", 0.0182, 0.5717, 0.9138], ["B", 0.0849, 0.1039, 0.949], ["B", 0.3911, 0.3483, 0.5231], ["O", 0.6753, 0.1347, 0.9181], ["O", 0.7888, 0.9391, 0.6403], ["O", 0.1565, 0.4276, 0.5015], ["O", 0.9865, 0.436, 0.7687], ["O", 0.6622, 0.1295, 0.4383], ["O", 0.3803, 0.8624, 0.975], ["O", 0.6262, 0.4449, 0.8294], ["O", 0.3242, 0.0182, 0.5292], ["B", 0.553, 0.7291, 0.8036], ["O", 0.8151, 0.179, 0.7904], ["O", 0.8917, 0.5866, 0.7371], ["O", 0.9347, 0.0721, 0.6345], ["O", 0.812, 0.4829, 0.5855], ["B", 0.6373, 0.4286, 0.6453], ["B", 0.593, 0.3334, 0.831], ["B", 0.525, 0.5979, 0.4791], ["O", 0.8023, 0.5561, 0.4785], ["O", 0.2235, 0.6977, 0.9405], ["B", 0.1834, 0.6818, 0.6761], ["O", 0.0603, 0.2254, 0.6255], ["O", 0.938, 0.7174, 0.8571], ["B", 0.7251, 0.0346, 0.9063], ["O", 0.1989, 0.1599, 0.5418], ["O", 0.0879, 0.2883, 0.7021], ["B", 0.377, 0.7024, 0.6472], ["B", 0.9255, 0.1414, 0.7968], ["B", 0.7435, 0.2213, 0.8154], ["B", 0.6705, 0.6775, 0.8529], ["B", 0.0835, 0.047, 0.4628], ["O", 0.2437, 0.2786, 0.9373], ["B", 0.1436, 0.1878, 0.6956], ["B", 0.2749, 0.6016, 0.7358], ["O", 0.6377, 0.8105, 0.6523], ["O", 0.5907, 0.4226, 0.9096], ["O", 0.3442, 0.4299, 0.5473], ["B", 0.75, 0.8336, 0.6496], ["O", 0.039, 0.7471, 0.9648], ["B", 0.5083, 0.3612, 0.8919], ["B", 0.8961, 0.9469, 0.4614], ["O", 0.738, 0.5203, 0.9388], ["O", 0.2441, 0.5611, 0.4496], ["Ti", 0.6008, 0.6699, 0.6701], ["B", 0.5047, 0.278, 0.6681], ["B", 0.2035, 0.7925, 0.917], ["O", 0.6467, 0.5439, 0.6454], ["O", 0.4281, 0.7444, 0.6158], ["O", 0.9064, 0.2212, 0.9015], ["O", 0.6477, 0.6728, 0.8897], ["O", 0.1033, 0.8017, 0.9003], ["O", 0.5453, 0.5584, 0.4446], ["O", 0.0983, 0.0753, 0.4265], ["O", 0.5781, 0.7484, 0.7674], ["B", 0.8028, 0.386, 0.6052], ["B", 0.8213, 0.2763, 0.8826], ["O", 0.6221, 0.6344, 0.4983], ["O", 0.2621, 0.7065, 0.6495], ["O", 0.1107, 0.4152, 0.8823], ["B", 0.966, 0.497, 0.737], ["O", 0.4282, 0.0123, 0.4468], ["O", 0.3625, 0.0938, 0.6627], ["O", 0.065, 0.225, 0.9604], ["O", 0.0494, 0.4958, 0.4503], ["O", 0.385, 0.3705, 0.4215], ["O", 0.0901, 0.1047, 0.6756], ["O", 0.3752, 0.3744, 0.9751], ["O", 0.3128, 0.29, 0.5939], ["O", 0.613, 0.8887, 0.4655], ["O", 0.4693, 0.9393, 0.9206], ["B", 0.3628, 0.9277, 0.4464], ["B", 0.1239, 0.8772, 0.815], ["O", 0.6669, 0.9347, 0.9064], ["O", 0.7774, 0.727, 0.7662], ["O", 0.8245, 0.7465, 0.6583], ["B", 0.1544, 0.4383, 0.625], ["O", 0.0125, 0.0642, 0.9235], ["O", 0.1893, 0.6454, 0.5184], ["O", 0.52, 0.3064, 0.8593], ["O", 0.21, 0.6562, 0.7113], ["Ti", 0.2804, 0.5357, 0.4984], ["O", 0.2917, 0.6991, 0.5707], ["O", 0.7521, 0.7414, 0.4616], ["B", 0.0873, 0.4011, 0.8452], ["B", 0.3479, 0.1724, 0.6904], ["O", 0.7435, 0.6004, 0.8371], ["O", 0.4123, 0.0801, 0.6], ["O", 0.1648, 0.4317, 0.6621], ["O", 0.7899, 0.3784, 0.8979], ["O", 0.806, 0.9208, 0.4833], ["B", 0.2996, 0.3988, 0.5821], ["O", 0.4023, 0.3555, 0.9082], ["B", 0.3952, 0.6081, 0.7878], ["O", 0.1742, 0.0472, 0.4858], ["O", 0.147, 0.6198, 0.9965], ["O", 0.8449, 0.3474, 0.9896], ["O", 0.4599, 0.6668, 0.8128], ["B", 0.7222, 0.64, 0.4798], ["O", 0.446, 0.6644, 0.6747], ["B", 0.7049, 0.4366, 0.9137], ["B", 0.2275, 0.2864, 0.8033], ["O", 0.0978, 0.4179, 0.9464], ["O", 0.9776, 0.4208, 0.8344], ["O", 0.8365, 0.0288, 0.8978], ["O", 0.2864, 0.872, 0.9154], ["O", 0.1729, 0.3721, 0.823], ["B", 0.8727, 0.6609, 0.7653], ["O", 0.9761, 0.8785, 0.6237], ["B", 0.1375, 0.3084, 0.9461], ["O", 0.3873, 0.3866, 0.4873], ["O", 0.2445, 0.4748, 0.6034], ["O", 0.837, 0.7421, 0.9323], ["Ti", 0.7007, 0.6815, 0.9361], ["O", 0.3888, 0.4929, 0.7918], ["B", 0.3781, 0.888, 0.9373], ["O", 0.2816, 0.2405, 0.4577], ["O", 0.9814, 0.01, 0.4765], ["Ti", 0.9606, 0.7299, 0.6358], ["B", 0.9202, 0.1072, 0.9046], ["B", 0.4336, 0.1225, 0.6342], ["B", 0.7281, 0.4957, 0.8224], ["B", 0.3524, 0.328, 0.4547], ["O", 0.5159, 0.2037, 0.6391], ["O", 0.9487, 0.6652, 0.7936], ["O", 0.0029, 0.1299, 0.7695], ["O", 0.1368, 0.9543, 0.8427], ["B", 0.374, 0.7698, 0.5839], ["O", 0.7738, 0.236, 0.8521], ["O", 0.0201, 0.4751, 0.7048], ["B", 0.6145, 0.1429, 0.9504], ["B", 0.0925, 0.3966, 0.6904], ["O", 0.1207, 0.9251, 0.7808], ["B", 0.0272, 0.1311, 0.6451], ["O", 0.2141, 0.1768, 0.8115], ["O", 0.9665, 0.1115, 0.8311], ["Ti", 0.1045, 0.0668, 0.8059], ["O", 0.0719, 0.6915, 0.6669], ["O", 0.9546, 0.449, 0.5061], ["O", 0.6229, 0.7607, 0.832], ["B", 0.0712, 0.4708, 0.9123], ["B", 0.1337, 0.5758, 0.4392], ["O", 0.5458, 0.2329, 0.9563], ["O", 0.0544, 0.414, 0.607], ["B", 0.9945, 0.7185, 0.8234], ["O", 0.1652, 0.0474, 0.9657], ["B", 0.3212, 0.906, 0.5402], ["B", 0.3447, 0.3383, 0.9391], ["Ti", 0.9732, 0.7184, 0.9051], ["O", 0.6342, 0.2535, 0.8073], ["B", 0.8742, 0.5331, 0.5072], ["B", 0.901, 0.9629, 0.6328], ["O", 0.2985, 0.8428, 0.4457], ["B", 0.6747, 0.7153, 0.7491], ["O", 0.2991, 0.3214, 0.776], ["O", 0.0992, 0.6619, 0.4188], ["O", 0.6615, 0.6672, 0.7155], ["O", 0.901, 0.91, 0.425], ["B", 0.8773, 0.5711, 0.5739], ["B", 0.3196, 0.4318, 0.7683], ["B", 0.0552, 0.4509, 0.4877], ["O", 0.5921, 0.808, 0.9494], ["O", 0.624, 0.0607, 0.9768], ["O", 0.3998, 0.8674, 0.5647], ["O", 0.6447, 0.6468, 0.9866], ["O", 0.4228, 0.6051, 0.4967], ["B", 0.2357, 0.728, 0.539], ["O", 0.2339, 0.8399, 0.5279], ["O", 0.8098, 0.4462, 0.8011], ["B", 0.5751, 0.898, 0.9254], ["O", 0.9393, 0.6361, 0.597], ["B", 0.2228, 0.0777, 0.5175], ["B", 0.9265, 0.4372, 0.8008], ["O", 0.8596, 0.3556, 0.4292], ["O", 0.4293, 0.2544, 0.6961], ["O", 0.3364, 0.6632, 0.761]]}, "structure_after_r2scan": {"lattice_angstrom": [[11.782, 0.0, 0.0], [0.0, 11.782, 0.0], [0.0, 0.0, 36.256]], "sites_fractional": [["Ga", 0.0055, 0.0017, 0.3916], ["In", 0.2445, 0.2137, 0.4046], ["Ga", 0.961, 0.4494, 0.4056], ["In", 0.2438, 0.7454, 0.3999], ["Ga", 0.585, 0.0062, 0.4306], ["In", 0.7471, 0.2499, 0.4062], ["Ga", 0.4825, 0.4864, 0.4053], ["In", 0.7928, 0.7715, 0.4001], ["As", 0.114, 0.3604, 0.3682], ["As", 0.4012, 0.1129, 0.3671], ["As", 0.1229, 0.8747, 0.3573], ["As", 0.3876, 0.6246, 0.3644], ["As", 0.6073, 0.3704, 0.3658], ["As", 0.8813, 0.1327, 0.3616], ["As", 0.62, 0.8796, 0.372], ["As", 0.8921, 0.6111, 0.3654], ["Ga", 0.0024, 0.2512, 0.3234], ["In", 0.2617, 0.0127, 0.3235], ["Ga", 0.9994, 0.7452, 0.3234], ["In", 0.2457, 0.495, 0.3267], ["Ga", 0.4919, 0.2468, 0.3255], ["In", 0.746, 0.9979, 0.3253], ["Ga", 0.504, 0.7529, 0.3261], ["In", 0.7427, 0.4969, 0.3262], ["As", 0.1151, 0.125, 0.2843], ["As", 0.385, 0.375, 0.2843], ["As", 0.1151, 0.625, 0.2843], ["As", 0.385, 0.875, 0.2843], ["As", 0.6151, 0.125, 0.2843], ["As", 0.885, 0.375, 0.2843], ["As", 0.6151, 0.625, 0.2843], ["As", 0.885, 0.875, 0.2843], ["Ga", 0.0, 0.0, 0.2437], ["In", 0.25, 0.25, 0.2437], ["Ga", 0.0, 0.5, 0.2437], ["In", 0.25, 0.75, 0.2437], ["Ga", 0.5, 0.0, 0.2437], ["In", 0.75, 0.25, 0.2437], ["Ga", 0.5, 0.5, 0.2437], ["In", 0.75, 0.75, 0.2437], ["As", 0.1151, 0.375, 0.2031], ["As", 0.385, 0.125, 0.2031], ["As", 0.1151, 0.875, 0.2031], ["As", 0.385, 0.625, 0.2031], ["As", 0.6151, 0.375, 0.2031], ["As", 0.885, 0.125, 0.2031], ["As", 0.6151, 0.875, 0.2031], ["As", 0.885, 0.625, 0.2031], ["Ga", 0.0, 0.25, 0.1625], ["In", 0.25, 0.0, 0.1625], ["Ga", 0.0, 0.75, 0.1625], ["In", 0.25, 0.5, 0.1625], ["Ga", 0.5, 0.25, 0.1625], ["In", 0.75, 0.0, 0.1625], ["Ga", 0.5, 0.75, 0.1625], ["In", 0.75, 0.5, 0.1625], ["As", 0.1151, 0.125, 0.1219], ["As", 0.385, 0.375, 0.1219], ["As", 0.1151, 0.625, 0.1219], ["As", 0.385, 0.875, 0.1219], ["As", 0.6151, 0.125, 0.1219], ["As", 0.885, 0.375, 0.1219], ["As", 0.6151, 0.625, 0.1219], ["As", 0.885, 0.875, 0.1219], ["Ga", 0.0063, 0.9957, 0.0823], ["In", 0.2548, 0.2409, 0.0809], ["Ga", 0.0027, 0.4977, 0.0828], ["In", 0.2594, 0.7419, 0.081], ["Ga", 0.5006, 0.0014, 0.082], ["In", 0.7512, 0.2489, 0.0794], ["Ga", 0.502, 0.5022, 0.0814], ["In", 0.7555, 0.7427, 0.082], ["As", 0.1162, 0.3724, 0.0424], ["As", 0.3916, 0.121, 0.0382], ["As", 0.1215, 0.8699, 0.0418], ["As", 0.408, 0.6354, 0.038], ["As", 0.6107, 0.3785, 0.0405], ["As", 0.9035, 0.1255, 0.0399], ["As", 0.6127, 0.8655, 0.044], ["As", 0.8798, 0.6085, 0.041], ["Ga", 0.9715, 0.2902, 0.0015], ["In", 0.273, 0.9729, 0.001], ["Ga", 0.0233, 0.7147, 0.0106], ["In", 0.2704, 0.4921, 0.0097], ["Ga", 0.4863, 0.2706, 0.9997], ["In", 0.7453, 0.006, 0.013], ["Ga", 0.5335, 0.7621, 0.9908], ["In", 0.7444, 0.4913, 0.9959], ["O", 0.6839, 0.3794, 0.6449], ["O", 0.825, 0.5649, 0.5408], ["O", 0.4043, 0.2609, 0.5379], ["Ti", 0.3008, 0.1828, 0.5667], ["O", 0.1987, 0.2157, 0.7207], ["O", 0.0924, 0.8152, 0.8199], ["O", 0.514, 0.4152, 0.6776], ["B", 0.1419, 0.6848, 0.9596], ["B", 0.9791, 0.3278, 0.6231], ["O", 0.2533, 0.5542, 0.7403], ["B", 0.7281, 0.8619, 0.4708], ["O", 0.8644, 0.3207, 0.6277], ["O", 0.009, 0.5922, 0.9019], ["B", 0.1061, 0.1264, 0.9515], ["B", 0.3748, 0.3633, 0.5263], ["O", 0.6928, 0.1368, 0.9205], ["O", 0.8052, 0.9512, 0.6539], ["O", 0.1578, 0.4501, 0.5007], ["O", 0.9568, 0.4804, 0.7622], ["O", 0.6631, 0.1318, 0.4353], ["O", 0.3913, 0.8632, 0.9716], ["O", 0.6219, 0.4599, 0.8348], ["O", 0.3391, 0.0309, 0.5302], ["B", 0.5301, 0.8002, 0.812], ["O", 0.8402, 0.2324, 0.7841], ["O", 0.875, 0.6445, 0.7342], ["O", 0.961, 0.0618, 0.6324], ["O", 0.7755, 0.4724, 0.5952], ["B", 0.6118, 0.4539, 0.6615], ["B", 0.6125, 0.3439, 0.8369], ["B", 0.5321, 0.6057, 0.4757], ["O", 0.8113, 0.5646, 0.4771], ["O", 0.224, 0.7037, 0.9343], ["B", 0.1856, 0.7205, 0.6696], ["O", 0.0457, 0.2395, 0.6325], ["O", 0.9295, 0.7576, 0.8536], ["B", 0.74, 0.0363, 0.9083], ["O", 0.1781, 0.1378, 0.5367], ["O", 0.0417, 0.3335, 0.7051], ["B", 0.3919, 0.7453, 0.6534], ["B", 0.9513, 0.193, 0.7847], ["B", 0.7731, 0.2455, 0.8143], ["B", 0.6457, 0.702, 0.8518], ["B", 0.1047, 0.0345, 0.4602], ["O", 0.2349, 0.3328, 0.9308], ["B", 0.0812, 0.221, 0.7118], ["B", 0.2508, 0.6702, 0.735], ["O", 0.6558, 0.8308, 0.6752], ["O", 0.6064, 0.422, 0.9175], ["O", 0.3319, 0.451, 0.5489], ["B", 0.7651, 0.8467, 0.6642], ["O", 0.0409, 0.7443, 0.9604], ["B", 0.5291, 0.3567, 0.8985], ["B", 0.9117, 0.9432, 0.4601], ["O", 0.7645, 0.5235, 0.9374], ["O", 0.2315, 0.5982, 0.4524], ["Ti", 0.5971, 0.6943, 0.6894], ["B", 0.4466, 0.3221, 0.6745], ["B", 0.2043, 0.805, 0.9141], ["O", 0.638, 0.5666, 0.6645], ["O", 0.4586, 0.7854, 0.6246], ["O", 0.9166, 0.2218, 0.9051], ["O", 0.6612, 0.6634, 0.8868], ["O", 0.1041, 0.8225, 0.8979], ["O", 0.5546, 0.566, 0.4412], ["O", 0.1098, 0.074, 0.4246], ["O", 0.5837, 0.8301, 0.7802], ["B", 0.7765, 0.3945, 0.623], ["B", 0.8373, 0.2743, 0.8826], ["O", 0.6277, 0.6411, 0.4953], ["O", 0.2778, 0.7477, 0.6481], ["O", 0.0881, 0.4268, 0.8727], ["B", 0.9422, 0.5494, 0.7323], ["O", 0.4322, 0.0127, 0.4466], ["O", 0.2931, 0.1468, 0.6676], ["O", 0.0774, 0.246, 0.9605], ["O", 0.0456, 0.5079, 0.4499], ["O", 0.3779, 0.3846, 0.4237], ["O", 0.0349, 0.136, 0.6885], ["O", 0.374, 0.3692, 0.9764], ["O", 0.2444, 0.3114, 0.586], ["O", 0.6235, 0.8957, 0.4648], ["O", 0.4771, 0.9396, 0.9162], ["B", 0.3644, 0.9298, 0.4468], ["B", 0.13, 0.92, 0.8076], ["O", 0.6764, 0.942, 0.9032], ["O", 0.7773, 0.7932, 0.766], ["O", 0.835, 0.7527, 0.6632], ["B", 0.1317, 0.4598, 0.6268], ["O", 0.0265, 0.0724, 0.9311], ["O", 0.2191, 0.6553, 0.5296], ["O", 0.5537, 0.3021, 0.8663], ["O", 0.1905, 0.7132, 0.7067], ["Ti", 0.2845, 0.5539, 0.4992], ["O", 0.3552, 0.7123, 0.5741], ["O", 0.7617, 0.7481, 0.4604], ["B", 0.0608, 0.4261, 0.8356], ["B", 0.2873, 0.2195, 0.6977], ["O", 0.6874, 0.6422, 0.8222], ["O", 0.3549, 0.1127, 0.607], ["O", 0.1468, 0.4556, 0.6637], ["O", 0.7937, 0.3756, 0.8944], ["O", 0.819, 0.9267, 0.4816], ["B", 0.2631, 0.4236, 0.5799], ["O", 0.4189, 0.3511, 0.9106], ["B", 0.3649, 0.6959, 0.7879], ["O", 0.2026, 0.03, 0.4805], ["O", 0.1538, 0.6185, 0.9907], ["O", 0.8416, 0.3465, 0.9877], ["O", 0.4224, 0.761, 0.8128], ["B", 0.7298, 0.6464, 0.4783], ["O", 0.4427, 0.7072, 0.6845], ["B", 0.7219, 0.4368, 0.9154], ["B", 0.229, 0.3371, 0.7965], ["O", 0.0613, 0.4317, 0.9367], ["O", 0.9506, 0.455, 0.8273], ["O", 0.8545, 0.0278, 0.9033], ["O", 0.289, 0.8835, 0.9143], ["O", 0.1379, 0.3999, 0.8101], ["B", 0.8655, 0.7176, 0.7632], ["O", 0.9453, 0.8734, 0.6136], ["B", 0.1262, 0.3379, 0.9415], ["O", 0.3802, 0.3983, 0.4897], ["O", 0.2174, 0.5, 0.6032], ["O", 0.8383, 0.7562, 0.9306], ["Ti", 0.7094, 0.6814, 0.9333], ["O", 0.3701, 0.5806, 0.793], ["B", 0.3861, 0.8922, 0.9341], ["O", 0.277, 0.2512, 0.4589], ["O", 0.0062, 0.9925, 0.4749], ["Ti", 0.9494, 0.7302, 0.6308], ["B", 0.9326, 0.11, 0.9118], ["B", 0.3664, 0.1708, 0.6397], ["B", 0.6991, 0.5275, 0.8174], ["B", 0.346, 0.3406, 0.457], ["O", 0.4454, 0.2566, 0.6427], ["O", 0.9469, 0.7152, 0.7897], ["O", 0.0252, 0.1842, 0.756], ["O", 0.175, 0.9996, 0.8315], ["B", 0.416, 0.7987, 0.5902], ["O", 0.815, 0.2299, 0.8495], ["O", 0.9965, 0.5272, 0.6999], ["B", 0.6252, 0.1402, 0.9516], ["B", 0.0638, 0.4349, 0.6909], ["O", 0.1127, 0.9633, 0.7732], ["B", 0.0115, 0.145, 0.6525], ["O", 0.2382, 0.2247, 0.8014], ["O", 0.9982, 0.1542, 0.8175], ["Ti", 0.1333, 0.1086, 0.7967], ["O", 0.0856, 0.7074, 0.6514], ["O", 0.9565, 0.455, 0.5069], ["O", 0.5871, 0.799, 0.8456], ["B", 0.0502, 0.4854, 0.9024], ["B", 0.125, 0.5905, 0.4381], ["O", 0.5563, 0.2298, 0.9574], ["O", 0.0311, 0.4256, 0.611], ["B", 0.9887, 0.7665, 0.8206], ["O", 0.2004, 0.0849, 0.9651], ["B", 0.3503, 0.9239, 0.545], ["B", 0.3467, 0.3507, 0.939], ["Ti", 0.9707, 0.7408, 0.9013], ["O", 0.6617, 0.2759, 0.8109], ["B", 0.8638, 0.525, 0.5085], ["B", 0.9041, 0.9633, 0.634], ["O", 0.303, 0.8431, 0.4442], ["B", 0.6649, 0.7694, 0.7616], ["O", 0.3089, 0.397, 0.7777], ["O", 0.093, 0.6608, 0.4115], ["O", 0.6283, 0.6857, 0.7379], ["O", 0.9099, 0.9101, 0.4231], ["B", 0.839, 0.5527, 0.5783], ["B", 0.31, 0.5093, 0.7701], ["B", 0.0542, 0.4654, 0.4875], ["O", 0.6008, 0.8094, 0.9446], ["O", 0.6289, 0.0517, 0.9758], ["O", 0.4299, 0.8994, 0.5709], ["O", 0.6406, 0.6437, 0.9816], ["O", 0.428, 0.6144, 0.4919], ["B", 0.2817, 0.7366, 0.5462], ["O", 0.2718, 0.8463, 0.5335], ["O", 0.7826, 0.4893, 0.7949], ["B", 0.5841, 0.9007, 0.9212], ["O", 0.9042, 0.6287, 0.5964], ["B", 0.2326, 0.065, 0.5146], ["B", 0.8978, 0.4762, 0.7943], ["O", 0.8619, 0.3599, 0.4272], ["O", 0.3728, 0.2983, 0.7024], ["O", 0.3028, 0.7416, 0.7599]]}, "definitions": "The barrier for holes is the channel's valence edge less the insulator's, and that for electrons is the insulator's conduction edge less the channel's. By our own rule, the glass's valence edge passes over one filled level for every 20 anions, which in oxides usually puts it 0.2 to 0.7 eV under the highest, and with nitrogen can put it further. Its conduction edge passes over up to as many empty levels that are spread over fewer than ten atoms.", "run_times": ["r²SCAN and HSE06 on the channel's crystal in our DFT code (8 atoms): 279 s on 16 vCPUs (AMD EPYC).", "melt, quench and vibrations of the glass with PET-MAD, 6 runs (130 atoms): 2,050 to 2,421 s each on 4 vCPUs (Intel Xeon).", "r²SCAN relaxation of the glass in our DFT code, 6 runs (130 atoms): 234 to 874 s each on 16 vCPUs (AMD EPYC).", "levels of the glass in our DFT code, once with HSE06 and twice with dielectric-dependent PBE0, 6 runs (130 atoms): 256 to 439 s each on 16 vCPUs (AMD EPYC).", "melt and quench of the insulator on the channel with PET-MAD, 10 runs (276 atoms): 1,134 to 2,236 s each on 16 vCPUs (AMD EPYC).", "r²SCAN relaxation of the stack in our DFT code, 10 runs (276 atoms): 348 to 703 s each on 16 vCPUs (AMD EPYC, Intel Xeon)."]}